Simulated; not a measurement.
{"formula": "He2CaZrF6", "space_group": "Fm-3m", "property": "refractive index and optical absorption", "method": {"name": "r²SCAN by independent particles, moved to HSE06's gap, without excitons, local fields, phonons or spin–orbit coupling", "program": "dft", "known_error": "In our tests on 54 crystals with direct gaps over 1.2 eV, it missed the refractive index measured below the gap by 3% on average, while Abbe numbers were about a quarter too high, and absorption near the edge was often only half the measured."}, "notes": ["The onsets rest on HSE06's gap, which is too narrow in such halides, and leave out excitons, which lower a real edge and so take back part of that error. In our tests on five, that gap lay from 1.5 eV under the measured edge of absorption to 0.3 above it.", "The remaining notes are on the crystal's structure and ground state.", "The gap of a halide in r²SCAN is typically 25 to 35% too narrow, by our tests."], "structure": {"cell": {"a": 8.54}, "sites": [["He", "8c", 0.25, 0.25, 0.25], ["Ca", "4a", 0, 0, 0], ["Zr", "4b", 0.5, 0.5, 0.5], ["F", "24e", 0.264, 0, 0]], "relaxed_in": "r²SCAN", "starting_structure": "a calculated one from the Open Quantum Materials Database"}, "values": {"refractive_index_at_long_wavelengths": 1.38, "electronic_permittivity": 1.92, "refractive_index_at_589_nm": 1.39, "abbe_number": 84, "onset_of_direct_absorption_at_1_per_μm_eV": 9.39, "onset_above_band_gap_eV": 0.14, "onset_of_direct_absorption_at_10_per_μm_eV": 9.72, "direct_absorption_at_589_nm_per_μm": 0, "efficiency_of_an_ideal_solar_cell_0.5_μm_thick_by_direct_absorption_percent": 0.0}, "ground_state": {"method": "r²SCAN", "program": "dft", "energy_above_hull_meV_per_atom": 29, "magnetic_order": "none"}, "notes_on_the_results": {"notes": ["Every transition is moved up by 1.56 eV, which makes the least direct gap 9.25 eV, as in HSE06. That is also its band gap.", "The transition across r²SCAN's least direct gap, at Γ, is forbidden or nearly so: its Kane energy 2|p|²/m is under 0.01 eV. The first transition at that point whose mean Kane energy is 1 eV or more lies 0.49 eV higher.", "Up to 16 eV, the mean ε₂, smoothed by 0.1 eV, has peaks of 5.2 at 9.9 eV and 3.2 at 13.7 eV."]}, "run_times": {"this_property": ["HSE06 single point with band energies (10 atoms, 3×3×3 k-mesh, bands at 3 k-points): 17 s on 16 vCPUs (Intel Xeon).", "r²SCAN single point with independent-particle optics (10 atoms, 5×5×5 k-mesh, 84 bands, k·p interpolation between the k-points): 28 s on 4 vCPUs (Intel Xeon).", "r²SCAN single point with independent-particle optics (10 atoms, 5×5×5 k-mesh, 1 k-point for the optics, 37 empty bands): 9 s on 4 vCPUs (Intel Xeon).", "Together these used 7.0 vCPU-minutes."]}}